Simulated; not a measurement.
{"formula": "Hf2CuC", "space_group": "Cmcm", "property": "optical response and colour of a metal", "method": {"name": "r²SCAN", "program": "dft", "known_error": "In our tests on 21 metals, its reflectance near 633 nm missed the measured one by 4 percentage points in the median, but by 19 to 28 in copper, TiN and AuAl₂, and in an earlier test by 38 in VN."}, "notes": ["The spectrum is that of independent particles, without local fields or spin–orbit coupling. The free electrons' damping isn't calculated, but taken as 0.1 eV. The transitions between bands are smeared by 0.1 eV, and their lifetimes, which would smooth peaks and dips, are left out.", "A reflectance is a flat surface's at normal incidence, and the colour is that of its mirror reflection in daylight. They and ε are means over polarisations. The film is free-standing and has that mean ε, and the sunlight is AM1.5G. The sphere is far smaller than the wavelength, and a value for a range is a mean over photon energy.", "r²SCAN puts the filled d bands of Cu too high, so any transitions from them begin too low, in a true metal by some tenths of an eV.", "The lowest plasmon is taken as the first energy at which ε₁ rises through zero with an ε₂ under 2, or under 5 if that zero is sharp. The strongest peak of energy loss can lie far higher. Over 8 eV ε₁ often grazes zero, so the plasmon can be many eV wide, and another zero could have counted. Its energy hasn't been tested against measurement."], "values": {"unscreened_plasma_energy_of_free_electrons_eV": 3.41, "least_unscreened_plasma_energy_over_polarisations_eV": 3.04, "polarisation_of_plasmon_and_onset": "along a", "lowest_plasmon_eV": 16.25, "interband_onset_eV": null, "reflectance_percent": {"450 nm": 41, "550 nm": 48, "633 nm": 50, "650 nm": 51}, "permittivity_at_633_nm": {"ε1": 1.1, "ε2": 16}, "interband_ε2": {"0.5 eV": 31, "0.75 eV": 32, "1 eV": 29, "1.25 eV": 24, "1.5 eV": 22, "2 eV": 15, "3 eV": 13, "5 eV": 8.6}, "colour_CIELAB": {"L*": 74, "a*": 0, "b*": 7, "C*": 7}, "sunlight_absorbed_by_an_opaque_piece_percent": 48, "daylight_through_a_10_nm_film_percent": 31, "width_of_hyperbolic_range_eV": 0.0, "absorption_of_a_small_sphere_in_water_um2_per_um3": {"400 to 700 nm": 17, "700 to 1350 nm": 5.6}, "mean_interband_ε2_from_800_to_2500_nm": 27}, "structure": {"cell": {"a": 3.225, "b": 16.367, "c": 4.526}, "sites": [["Hf", "4c", 0, 0.0965, 0.25], ["Hf", "4c", 0, 0.2923, 0.25], ["Cu", "4c", 0, 0.4599, 0.25], ["C", "4c", 0, 0.6948, 0.25]], "relaxed_in": "r²SCAN", "starting_structure": "a guess, made by putting other elements into a known structure and scaling its cell"}, "ground_state": {"method": "r²SCAN", "program": "dft", "energy_above_hull_meV_per_atom": 51, "magnetic_order": "none"}, "notes_on_the_results": {"notes": ["The free electrons' plasma energy is 3.41 eV (4.0 along a, 3.0 along b and 3.0 along c). The plasmon is given for light polarised along a, where the crystal conducts best. That polarisation's ε₁ first rises through zero at 1.06 eV, but with an ε₂ of 28 that is too damped to count as a plasmon. The lowest zero that is sharp, or has little loss, is the plasmon at 16.25 eV.", "For light polarised along a, the ε₂ of the transitions between bands is already over 1 at 0.3 eV, the lowest energy that is looked at, so no onset is given. A clear window, in which it stays under 1 just above the plasmon, is looked for only where the plasmon lies under 5 eV.", "At 633 nm, by axis, ε is −3.7 + 16i along a, −1.0 + 15i along b and 7.9 + 16i along c. Depending on the polarisation, it reflects 55% along a, 50% along b and 45% along c, a contrast of 10 points.", "The absorption of a small sphere of it in water has no strong, clear peak between 0.5 and 5 eV, but rises to 47 μm² per μm³ by 5 eV. The sphere's plasmon needs ε₁ near −3.5 and a small ε₂.", "From 5.65 eV to 8 eV, the highest that is looked at, ε₁ is negative for one polarisation and positive for another, and that is the widest of several such stretches. But to count as hyperbolic it has to be larger in size than ε₂ in both, and no such range is 0.05 eV wide. Within that stretch it comes nearest at 6.04 eV, where ε is 0.56 + 7.9i along a, 1.5 + 7.2i along b and −1.6 + 6.5i along c."]}, "run_times": {"this_property": ["r²SCAN single point with independent-particle optics (8 atoms, 480 k-points, 240-point k-mesh for the optics, 133 bands, k·p interpolation between the k-points): 68 s on 4 vCPUs (AMD EPYC)."]}}